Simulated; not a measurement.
{"formula": "MgTaV2O6", "space_group": "P1", "property": "phonon spectrum", "method": {"name": "harmonic phonons by finite displacements in r²SCAN+U", "program": "The DFT code for the forces and phonopy 4.13 for the dynamical matrices, with our own scripts for the force constants, their interpolation and the sums", "known_error": "In our tests of r²SCAN on magnetic insulators, mostly with a U, the highest optical frequency at Γ, without any longitudinal shift, was typically 1% from the measured one and at worst 35% (17 crystals), and the entropy, which lacks the spins' part, up to 22% too low (4). Those tests had phonopy's usual interpolation, and not this one, which hasn't been tested against measurement. It's least sure for the softest sound waves, which it can make too stiff or too soft, and so for the displacements, above all in layers, chains or molecules."}, "notes": ["The force constants are from frozen waves at 8 distinct wavevectors, on a superlattice that is at least 10 Å across.", "The LO–TO splitting is from Born charges and ε∞ found by perturbation theory with PBEsol+U, on the crystal as relaxed in PBEsol+U, with a U of 2.4 eV on V, so the longitudinal modes and the highest frequency are less sure than the rest.", "The optical frequencies at Γ are without the shift of the longitudinal modes.", "The sums over the modes are given whether or not the crystal survives to each temperature, and leave out anharmonicity, thermal expansion and the spins' part.", "An instability between the calculated wavevectors could be missed, as could a weak one to a uniform strain.", "The Debye temperature is that of a Debye spectrum with the same mean frequency, and can lie far from the usual one, which rests on the sound waves.", "Wavevectors q are in the reciprocal axes of the conventional cell.", "The values leave out spin–orbit coupling.", "The remaining notes are on the crystal's structure and ground state.", "In our tests on oxides, the gap in r²SCAN with a U missed measured ones by 0.5 eV on average, and was about as often too wide as too narrow.", "r²SCAN+U can choose the wrong magnetic order, or give one to a crystal that really has none.", "With a U, an order of the d orbitals can distort a crystal far more than it really does."], "caution": "Some of these results are doubtful; see the notes after them.", "structure": {"cell": {"a": 5.128, "b": 5.149, "c": 5.522, "alpha": 62.7, "beta": 89.69, "gamma": 60.25}, "sites": [["Mg", "1a", 0, 0, 0], ["Ta", "1a", 0.502, 0.9885, 0.5125], ["V", "1a", 0.2045, 0.5867, 0.6146], ["V", "1a", 0.7043, 0.5929, 0.1075], ["O", "1a", 0.121, 0.0919, 0.3179], ["O", "1a", 0.3077, 0.0791, 0.8108], ["O", "1a", 0.4287, 0.455, 0.3192], ["O", "1a", 0.6128, 0.4913, 0.8163], ["O", "1a", 0.7902, 0.785, 0.3194], ["O", "1a", 0.897, 0.7876, 0.8185]], "relaxed_in": "r²SCAN+U (U = 1 eV on V)", "starting_structure": "a calculated one from the Alexandria database"}, "values": {"has_imaginary_modes": false, "highest_frequency_cm-1": 719, "optical_frequencies_at_gamma_cm-1": [174, 189, 194, 252, 268, 273, 277, 283, 319, 347, 349, 367, 370, 388, 393, 421, 440, 455, 462, 489, 500, 564, 574, 580, 586, 608, 706], "highest_longitudinal_frequency_at_gamma_cm-1": 719, "frequencies_at_zone_boundary_cm-1": {"q = (0, 0, 1/2)": [93, 102, 147, 164, 167, 214, 239, 244, 263, 302, 307, 326, 331, 342, 349, 385, 388, 394, 422, 437, 474, 480, 501, 542, 558, 563, 599, 611, 644, 710], "q = (0, 1/2, 0)": [95, 110, 136, 172, 185, 197, 218, 245, 252, 277, 289, 296, 327, 348, 366, 392, 404, 419, 437, 442, 462, 470, 499, 528, 557, 568, 584, 633, 655, 703], "q = (1/2, 0, 0)": [97, 105, 130, 173, 184, 204, 223, 257, 278, 285, 294, 299, 315, 327, 358, 368, 405, 417, 434, 440, 465, 479, 498, 524, 555, 579, 586, 619, 676, 696], "q = (1/2, 1/2, 0)": [98, 103, 115, 170, 180, 211, 222, 245, 273, 284, 296, 315, 322, 330, 351, 361, 408, 424, 434, 438, 463, 478, 502, 524, 567, 577, 594, 623, 653, 706], "q = (1/2, 1/2, 1/2)": [98, 114, 132, 174, 187, 197, 219, 246, 255, 285, 290, 303, 318, 348, 372, 385, 407, 419, 429, 439, 471, 487, 500, 519, 563, 567, 586, 599, 659, 697], "q = (0, 1/2, 1/2)": [99, 102, 132, 170, 182, 208, 226, 254, 274, 281, 296, 315, 322, 331, 351, 374, 407, 411, 436, 439, 460, 486, 494, 532, 560, 576, 588, 611, 641, 696], "q = (1/2, 0, 1/2)": [99, 110, 133, 175, 186, 194, 222, 245, 250, 263, 290, 307, 328, 353, 369, 386, 406, 419, 428, 440, 465, 484, 515, 522, 552, 566, 578, 617, 639, 691]}, "dispersion_cm-1": {"(ζ, 0, 0)": {"ζ = 0": [0, 0, 0, 174, 191, 198, 256, 268, 273, 281, 287, 320, 347, 350, 368, 371, 391, 400, 426, 440, 457, 480, 489, 548, 564, 577, 584, 587, 665, 707], "ζ = 1/4*": [64, 69, 113, 172, 190, 200, 231, 262, 274, 279, 288, 312, 328, 354, 358, 369, 401, 410, 427, 437, 464, 481, 494, 534, 560, 579, 583, 604, 668, 703], "ζ = 1/2": [97, 105, 130, 173, 184, 204, 223, 257, 278, 285, 294, 299, 315, 327, 358, 368, 405, 417, 434, 440, 465, 479, 498, 524, 555, 579, 586, 619, 676, 696]}, "(0, ζ, 0)": {"ζ = 0": [0, 0, 0, 177, 189, 201, 263, 269, 273, 278, 289, 323, 348, 353, 367, 371, 390, 398, 427, 446, 461, 463, 497, 552, 568, 574, 581, 603, 663, 711], "ζ = 1/4*": [70, 76, 119, 168, 180, 210, 232, 246, 274, 283, 297, 312, 323, 354, 360, 384, 400, 411, 426, 444, 462, 470, 499, 538, 560, 574, 584, 613, 662, 708], "ζ = 1/2": [95, 110, 136, 172, 185, 197, 218, 245, 252, 277, 289, 296, 327, 348, 366, 392, 404, 419, 437, 442, 462, 470, 499, 528, 557, 568, 584, 633, 655, 703]}, "(0, 0, ζ)": {"ζ = 0": [0, 0, 0, 186, 190, 194, 258, 269, 275, 278, 284, 337, 347, 357, 367, 377, 390, 394, 421, 445, 458, 480, 498, 553, 565, 579, 586, 607, 627, 719], "ζ = 1/4*": [60, 66, 110, 166, 193, 201, 242, 254, 265, 287, 312, 335, 339, 350, 353, 381, 389, 397, 419, 443, 465, 480, 500, 549, 562, 569, 595, 608, 636, 715], "ζ = 1/2": [93, 102, 147, 164, 167, 214, 239, 244, 263, 302, 307, 326, 331, 342, 349, 385, 388, 394, 422, 437, 474, 480, 501, 542, 558, 563, 599, 611, 644, 710]}}, "density_of_states": {"bin_width_cm-1": 40, "percent_of_modes": [0, 1, 6, 3, 7, 7, 7, 9, 9, 5, 11, 6, 6, 5, 8, 3, 3, 3]}, "mean_frequency_cm-1": 375, "mean_frequency_by_element_cm-1": {"Mg": 318, "Ta": 164, "V": 278, "O": 452}, "debye_temperature_of_the_mean_frequency_K": 720, "widest_gap_cm-1": 15, "branch_groups": [{"branches": 3, "range_cm-1": [0, 147], "kinetic_energy_percent": {"Ta": 72, "V": 13, "O": 13}}, {"branches": 26, "range_cm-1": [159, 676], "kinetic_energy_percent": {"O": 64, "V": 22, "Mg": 11}}, {"branches": 1, "range_cm-1": [691, 719], "kinetic_energy_percent": {"O": 98}}], "zero_point_energy_meV_per_atom": 69.8, "vibrational_free_energy_meV_per_atom": {"50 K": 70, "100 K": 69, "200 K": 62, "298 K": 48, "600 K": -30, "1000 K": -188}, "vibrational_entropy_J_per_K_mol_atoms": {"50 K": 0.7, "100 K": 3.2, "200 K": 10.2, "298 K": 16.8, "600 K": 31.7, "1000 K": 43.8}, "isochoric_heat_capacity_J_per_K_mol_atoms": {"50 K": 1.8, "100 K": 6.2, "200 K": 14.3, "298 K": 18.7, "600 K": 23.1, "1000 K": 24.2}, "isochoric_specific_heat_at_298_K_J_per_g_K": 0.465, "mean_on_site_force_constant_N_per_m": {"Mg": 159, "Ta": 444, "V": 268, "O": 212}, "rms_displacement_along_one_axis_at_298_K_Å": {"Mg": 0.072, "Ta": 0.058, "V": 0.061, "O": 0.071}, "rms_displacement_along_one_axis_at_0_K_Å": {"Mg": 0.05, "Ta": 0.028, "V": 0.038, "O": 0.052}, "rms_displacement_by_axis_at_298_K_Å": {"Mg": {"a": 0.07, "b": 0.07, "c": 0.073}, "Ta": {"a": 0.059, "b": 0.06, "c": 0.056}, "V": {"a": 0.062, "b": 0.062, "c": 0.062}, "O": {"a": 0.07, "b": 0.07, "c": 0.072}}}, "ground_state": {"method": "r²SCAN+U", "program": "dft", "energy_above_hull_meV_per_atom": 32, "magnetic_order": "antiferromagnetic", "kind_of_order_is_decided_in_this_method": false}, "notes_on_the_results": {"notes": ["For the interpolation, each force constant, apart from the dipoles' part, which is summed by Ewald's method, is shared among its pair's periodic images, with weights that fall as the seventh power of their distance, and the shares are then adjusted to meet Born and Huang's conditions of rotational invariance and zero stress. That leaves the modes at the superlattice's own wavevectors as they were calculated.", "The zone's boundary is listed only where a wave doubles the cell. The softest mode there has 78% of its kinetic energy on Ta and 12% on V, and moves the atoms mostly along b. Ta moves furthest.", "The forces are those of its calculated antiferromagnetic order at 0 K.", "Its d or f orbitals are ordered, and how its modes split depends on which of their states the search found.", "The dispersion's lines are in the reciprocal axes of the conventional cell, and run from Γ up to the wave that doubles the primitive cell. A point with * is interpolated, which is least sure for the lowest branches, and can make a real mode imaginary, or an imaginary one real. At ζ = 0 the longitudinal modes have their shift for that direction.", "The remaining notes are on the crystal's structure and ground state.", "The crystal's relaxation began in space group R3 with 10 atoms in the primitive cell, and didn't keep that symmetry.", "Against the structure on which the magnetic orders were first compared, the lowest one's relaxation strains the crystal by up to 1.1%."]}, "run_times": {"this_property": ["r²SCAN+U single point, 280 runs (spin-polarised): from 23 s (20 atoms, 256 k-points) to 7.4 min (40 atoms, 128 k-points) on 16 vCPUs, summing to 9.3 h.", "PBEsol+U single point, 4 runs (20 atoms, spin-polarised): from 15 s (24 k-points, light settings) to 48 s (48 k-points) on 4 vCPUs (Intel Xeon), summing to 2.0 min.", "PBEsol+U single point (20 atoms, 192 k-points, spin-polarised): 31 s on 16 vCPUs (Intel Xeon).", "PBEsol+U search for the lowest filling of the orbitals, 2 runs (20 atoms, 18 k-points, spin-polarised, light settings): 20 s to 2.2 min each on 4 vCPUs (Intel Xeon).", "PBEsol+U relaxation (20 atoms, 108 k-points, spin-polarised, 6 steps): 58 s on 16 vCPUs (Intel Xeon).", "PBEsol+U single point with band energies, 2 runs (20 atoms, 192 k-points, spin-polarised): 18 s (bands at 60 k-points) and 2.2 min (bands at 304 k-points) on 16 vCPUs.", "PBEsol+U DFPT permittivity and Born charges with their ground state (20 atoms, 108 k-points, further k-points of its own for the field's response, spin-polarised): 2.8 min on 16 vCPUs (Intel Xeon).", "phonopy, phonon spectrum and thermal properties from given force constants (10 atoms): 6 s on 4 vCPUs (AMD EPYC).", "phonopy, phonon spectrum and thermal properties from given force constants (10 atoms): 42 s on 1 vCPU (Intel Xeon).", "phonopy, phonon density of states from given force constants (10 atoms): 19 s on 1 vCPU (Intel Xeon).", "phonopy, phonon dispersion from given force constants (10 atoms): 1 s on 1 vCPU (Intel Xeon).", "Together these used 151 vCPU-hours."]}}